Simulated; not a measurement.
{"formula": "Zr2RhGa2", "space_group": "P4/mbm", "property": "plasma frequency and Fermi velocity", "method": {"name": "r²SCAN", "program": "The DFT code and BoltzTraP2 26.3.1", "known_error": "In our tests on 28 metals, its plasma frequencies missed the measured ones by 13% in the median and were mostly too high, most of all in the magnets Fe and FeSn, at 1.7 and 2.6 times the measured."}, "notes": ["BoltzTraP2 interpolated the bands from 308 irreducible k-points. The sums over the Fermi surface are at 300 K, without spin–orbit coupling. The plasma frequency is Drude's, unscreened. All electrons are taken to have one mean free path λ, which isn't calculated. Correlations that make electrons heavier are left out."], "values": {"plasma_frequency_eV": 3.06, "rms_fermi_velocity_1e5_m_per_s": 3.55, "resistivity_times_mean_free_path_1e-16_ohm_m2": 19.5, "lowest_plasma_frequency_eV": 2.74, "highest_plasma_frequency_eV": 3.61, "resistivity_times_mean_free_path_along_best_axis_1e-16_ohm_m2": 15.2, "resistivity_times_mean_free_path_along_worst_axis_1e-16_ohm_m2": 22.8}, "structure": {"cell": {"a": 6.608, "c": 4.035}, "sites": [["Zr", "4g", 0.1725, 0.6725, 0], ["Rh", "2b", 0, 0, 0.5], ["Ga", "4h", 0.366, 0.866, 0.5]], "relaxed_in": "r²SCAN", "starting_structure": "a calculated one from the Alexandria database"}, "ground_state": {"method": "r²SCAN", "program": "dft", "energy_above_hull_meV_per_atom": 39, "magnetic_order": "none"}, "notes_on_the_results": {"notes": ["The plasma frequency is 2.74 eV in the ab plane and 3.61 along c, with a root mean square of 3.06. On their own k-mesh, these sums have 0.50 states per eV and atom at the Fermi level.", "The resistivity times λ is 22.8 × 10⁻¹⁶ Ω m² in the ab plane and 15.2 along c, with a harmonic mean of 19.5."]}, "run_times": {"this_property": ["r²SCAN single point with band energies (10 atoms, 250 k-points, bands at 54 k-points): 15 s on 4 vCPUs (AMD EPYC).", "r²SCAN single point with band energies, 4 runs (10 atoms, 250 k-points): from 10 s (bands at 120 k-points) to 14 s (bands at 320 k-points) on 16 vCPUs (AMD EPYC), summing to 48 s.", "BoltzTraP2, band interpolation and Boltzmann transport, 3 runs (10 atoms, 7 bands): from 3 s (54 irreducible k-points) to 3 s (308 irreducible k-points) on 4 vCPUs (AMD EPYC), summing to 9 s.", "Together these used 14 vCPU-minutes."]}}